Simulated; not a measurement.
{"reaction": "AlCl2(NHEt) → AlCl2(NH2) + C2H4", "what": "Loss of an alkene from NHEt in dichloro(ethylamido)aluminium, in the gas", "ligands": {"NHEt": "ethylamido", "NH2": "amido"}, "about": "Each species is calculated as one uncharged molecule in vacuum, in its lowest form found, whatever its form in a real solid, liquid or vapour. Molecules are chosen to fill series, and some have never been made.", "series": ["Loss of an alkene from NHEt in MCl2(NHEt), in the gas", "Loss of an alkene from X in AlCl2X, in the gas"], "method": {"program": "The DFT code, in Gaussian basis sets, with all electrons and scalar relativity (X2C).", "structures": "Shapes, conformers and spins were searched with the learned potential OrbMol-v2. The lowest few of each spin were then relaxed in PBE0-D3(BJ), which also gave the harmonic vibrations. That used x2c-TZVPPall on C and H, and the energies' basis on other atoms.", "energies": "Single points on those structures, each with a search for lower electronic states, in x2c-TZVPPall (quadruple zeta from K on) with added diffuse functions, and with no counterpoise correction. Open shells are unrestricted, and so is a singlet where that lowers it. Each species has the spin that is lowest in ωB97M-V, which is the main method. ωB97M(2) is a double hybrid.", "CCSD(T)": "On restricted Hartree–Fock orbitals, in x2c-TZVPPall, plus MP2's change on going to x2c-QZVPPall with added diffuse functions. Hf to Hg instead have cc-pwCVTZ-PP and cc-pwCVQZ-PP, with core potentials. The valence is correlated, with any shells just under it, and the rest is frozen. It isn't extrapolated to a complete basis.", "thermal_terms": "An ideal gas at 1 bar, of rigid rotors with PBE0-D3(BJ)'s unscaled harmonic vibrations. The entropy of modes under about 100 cm⁻¹ is damped by Grimme's formula. Only one conformer counts, so entropies and free energies of floppy molecules are rough. All the methods share these terms, and the spin–orbit shift.", "charges_and_bond_orders": "Intrinsic charges and spin populations come from the DFT code's own form of intrinsic atomic orbitals, and bond orders are Wiberg–Mayer indices in similar orbitals.", "spin_orbit_coupling": "Only degenerate radicals' first-order lowering is counted, from their PBE0 orbitals, or for a free atom from the DFT code's built-in PBE atom."}, "check_against_measurements": "This kind of step is unchecked, as the check had no such case. On 16 measured enthalpies of reductive elimination (of H2, CH4, SiH4 or a halogen, mostly from groups 13 and 14), ωB97M-V is off by a mean of 11 kJ/mol (3.7%), and passes the marks that were set beforehand.", "check_of_the_search": "Of 139 random reactions that were searched again, with 2.5 times the effort and other random starts, 0 of 263 species and 2 of 32 saddles came out over 4 kJ/mol lower. The largest fall in a barrier was 41 kJ/mol (13%). The reaction enthalpies moved by a mean of 0.1 kJ/mol (0.04%). That leaves out 1 whose repeat hadn't ended.", "products_less_reactants": {"enthalpy_at_298_K_kJ_per_mol": {"ωB97M-V": 63.3, "PBE0-D3(BJ)": 78.6, "r²SCAN-D4": 68.3, "ωB97M(2)": 65.8, "CCSD(T)": 60.0}, "agreement": "The 5 values agree on its sign. They span 19 kJ/mol, or 29% of ωB97M-V's.", "its_parts_kJ_per_mol": {"ωB97M-V electronic energy": 76.2, "spin–orbit shift": 0.0, "PBE0-D3(BJ) zero-point energy": -16.2, "heating to 298 K": 3.4}, "PBE0-D3(BJ)_entropy_at_298_K_J_per_mol_K": 150, "ωB97M-V_Gibbs_energy_at_1_bar_kJ_per_mol": {"298 K": 19, "500 K": -14, "700 K": -47}, "D3(BJ)_dispersion's_part_of_PBE0's_value_kJ_per_mol": 8.5}, "barrier": {"path": "One step, in the reactant's spin, in which a hydrogen moves from the alkyl group's second carbon to the ligand's donor atom, whose bond to that group breaks. No other mechanism was searched, and one may be faster.", "search": "It's the lowest found in 24 tries with the learned potential OrbMol-v2, refined in PBE0-D3(BJ). It was followed downhill to both sides in PBE0-D3(BJ) too.", "check_against_measurements": "This kind of step is unchecked, as the check had no such case. A check on 9 measured activation energies (of β-hydride elimination from alkyls of B, Al and Ga, and of the decay of SiH4, Si2H6 and GeH4) missed its marks, as only 5 gave a saddle in PBE0. With ωB97M-V added for such saddles, 9 of the same cases give one, and ωB97M-V is off by a mean of 10 kJ/mol (6.3%), and most on Si2H6, whose saddle lies under its products. Its changes between like molecules are 83% off, and too few are clear for a verdict.", "from_the_separate_reactants_to_the_saddle_without_tunnelling": {"enthalpy_at_298_K_kJ_per_mol": {"ωB97M-V": 321.6, "PBE0-D3(BJ)": 307.9, "r²SCAN-D4": 300.8, "ωB97M(2)": 323.3, "CCSD(T)": 320.5}, "agreement": "The 5 values agree on its sign. They span 23 kJ/mol, or 7% of ωB97M-V's.", "its_parts_kJ_per_mol": {"ωB97M-V electronic energy": 340.0, "spin–orbit shift": 0.0, "PBE0-D3(BJ) zero-point energy": -18.8, "heating to 298 K": 0.4}, "PBE0-D3(BJ)_entropy_at_298_K_J_per_mol_K": 5, "ωB97M-V_Gibbs_energy_at_1_bar_kJ_per_mol": {"298 K": 320, "500 K": 320, "700 K": 319}, "D3(BJ)_dispersion's_part_of_PBE0's_value_kJ_per_mol": -1.3}, "saddle_in_PBE0-D3(BJ)": {"imaginary_wavenumber_cm⁻¹": 829, "breaking": [{"bond": "C–H", "length_Å": 1.81, "order": 0.24}, {"bond": "N–C", "length_Å": 1.607, "order": 0.78}], "forming": [{"bond": "N–H", "length_Å": 1.116, "order": 0.61}], "moving_hydrogen's_intrinsic_charge_e": 0.3, "centre's_intrinsic_charge_e": 1.09, "atoms_Å": "Al 0.000 0.000 0.000; Cl -1.209 1.249 -1.137; Cl 1.305 0.769 1.415; C -0.515 -3.492 1.688; C 0.531 -2.858 0.889; N -0.322 -1.824 0.003; H -0.498 -3.304 2.756; H -0.793 -4.505 1.419; H -1.176 -2.189 0.622; H 1.059 -3.475 0.160; H 1.250 -2.247 1.435; H -0.472 -2.218 -0.926"}}, "rates": {"method": "Transition-state theory for this one path, with no tunnelling or recrossing. It's capped where the step or its reverse would outrun the collisions of hard spheres 5 Å across. It's the forward rate alone, in the high-pressure limit, so a small molecule at a reactor's pressure can be far slower, and a surface far faster. The rates aren't checked against measurements, and an error of 10 kJ/mol changes one 8-fold at 300 °C. The methods share their entropies, whose error can be tenfold too, and isn't in the spread.", "200 °C": {"log10_of_the_rate_per_s": {"ωB97M-V": -22.3, "PBE0-D3(BJ)": -20.8, "r²SCAN-D4": -20.0, "ωB97M(2)": -22.5, "CCSD(T)": -22.2}, "spread_across_methods_in_powers_of_ten": 2.5, "in_ωB97M-V": {"set_by": "the saddle", "ΔH_kJ_per_mol": 322, "log10_of_the_prefactor_of_exp(−ΔH/RT)_per_s": 13.3}}, "300 °C": {"log10_of_the_rate_per_s": {"ωB97M-V": -16.0, "PBE0-D3(BJ)": -14.8, "r²SCAN-D4": -14.1, "ωB97M(2)": -16.2, "CCSD(T)": -15.9}, "spread_across_methods_in_powers_of_ten": 2.1, "in_ωB97M-V": {"set_by": "the saddle", "ΔH_kJ_per_mol": 322, "log10_of_the_prefactor_of_exp(−ΔH/RT)_per_s": 13.4}}, "400 °C": {"log10_of_the_rate_per_s": {"ωB97M-V": -11.6, "PBE0-D3(BJ)": -10.5, "r²SCAN-D4": -10.0, "ωB97M(2)": -11.7, "CCSD(T)": -11.5}, "spread_across_methods_in_powers_of_ten": 1.8, "in_ωB97M-V": {"set_by": "the saddle", "ΔH_kJ_per_mol": 322, "log10_of_the_prefactor_of_exp(−ΔH/RT)_per_s": 13.4}}}, "species": [{"species": "AlCl2(NHEt)", "name": "dichloro(ethylamido)aluminium", "formula": "C2H6AlCl2N", "spin": "singlet", "starts_relaxed": {"by the learned potential": 32, "by DFT, until clearly higher": 2}, "in_PBE0-D3(BJ)": {"bonds_to_the_centre": [{"ligand": "Cl", "count": 2, "distances_Å": {"Al–Cl": 2.083}, "bond_order": 0.94, "relaxed_force_constant_N_per_m": 267, "ligand's_intrinsic_charge_e": -0.37}, {"ligand": "NHEt", "count": 1, "distances_Å": {"Al–N": 1.747}, "bond_order": 0.93, "relaxed_force_constant_N_per_m": 427, "ligand's_intrinsic_charge_e": -0.36}], "angles_degrees": {"Cl–Al–Cl": [120], "Cl–Al–N": [120]}, "centre's_charge_e": {"intrinsic": 1.1, "Bader": 2.41}, "dipole_moment_D": 2.43, "highest_filled_level_eV": -7.31, "orbital_gap_eV": 6.42, "zero_point_energy_kJ_per_mol": 227.0, "entropy_at_298_K_J_per_mol_K": 392, "strongest_harmonic_infrared_bands_[cm⁻¹,km/mol]": [[527, 73], [612, 180], [765, 72], [1168, 134], [1427, 63]], "atoms_Å": "Al 0.000 0.000 0.000; Cl -0.959 1.098 -1.487; Cl 1.117 0.977 1.461; C -0.606 -3.421 1.778; C 0.444 -2.677 0.975; N -0.127 -1.742 0.022; H -0.140 -4.124 2.473; H -1.269 -3.990 1.121; H -1.219 -2.724 2.352; H 1.088 -3.397 0.456; H 1.097 -2.120 1.653; H -0.689 -2.202 -0.679"}}, {"species": "AlCl2(NH2)", "name": "amidodichloroaluminium", "formula": "H2AlCl2N", "spin": "singlet", "starts_relaxed": {"by the learned potential": 24, "by DFT, until clearly higher": 3}, "in_PBE0-D3(BJ)": {"bonds_to_the_centre": [{"ligand": "Cl", "count": 2, "distances_Å": {"Al–Cl": 2.081}, "bond_order": 0.94, "relaxed_force_constant_N_per_m": 270, "ligand's_intrinsic_charge_e": -0.37}, {"ligand": "NH2", "count": 1, "distances_Å": {"Al–N": 1.746}, "bond_order": 0.94, "relaxed_force_constant_N_per_m": 431, "ligand's_intrinsic_charge_e": -0.39}], "angles_degrees": {"Cl–Al–Cl": [120], "Cl–Al–N": [120]}, "centre's_charge_e": {"intrinsic": 1.13, "Bader": 2.42}, "dipole_moment_D": 2.25, "highest_filled_level_eV": -8.08, "orbital_gap_eV": 7.06, "zero_point_energy_kJ_per_mol": 76.6, "entropy_at_298_K_J_per_mol_K": 323, "strongest_harmonic_infrared_bands_[cm⁻¹,km/mol]": [[393, 144], [579, 68], [711, 183], [871, 128], [1558, 55]], "atoms_Å": "Al 0.000 0.000 0.000; Cl -0.448 1.103 -1.706; Cl 1.855 -0.925 0.185; N -1.181 -0.150 1.277; H -2.096 0.267 1.260; H -1.037 -0.666 2.128"}}, {"species": "C2H4", "name": "ethylene", "formula": "C2H4", "smiles": "C=C", "spin": "singlet"}], "run_times": ["search over shapes, conformers and spins, with the learned potential OrbMol-v2, 3 runs (6 to 12 atoms): 14 to 61 s each on 4 vCPUs (AMD EPYC).", "PBE0-D3(BJ) relaxations and vibrations, in the DFT code, 3 runs (6 to 12 atoms): 10 to 126 s each on 4 vCPUs (AMD EPYC).", "single points in four functionals, with PBE0's charges and bond orders, in the DFT code, 4 runs (6 to 12 atoms): 17 to 128 s each on 4 vCPUs (AMD EPYC).", "CCSD(T) in a triple-zeta basis, and MP2 in a quadruple-zeta one, in the DFT code, 2 runs (12 atoms): 48 to 56 s each on 16 vCPUs (AMD EPYC, Intel Xeon).", "CCSD(T) in a triple-zeta basis, and MP2 in a quadruple-zeta one, in the DFT code (6 atoms): 8 s on 8 vCPUs (AMD EPYC).", "CCSD(T) in a triple-zeta basis, and MP2 in a quadruple-zeta one, in the DFT code (6 atoms): 5 s on 4 vCPUs (AMD EPYC).", "search for the saddle point, with the learned potential OrbMol-v2 (12 atoms): 206 s on 4 vCPUs (AMD EPYC).", "PBE0-D3(BJ) saddle search and vibrations, in the DFT code (12 atoms): 357 s on 4 vCPUs (AMD EPYC)."]}